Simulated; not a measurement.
{"formula": "Zr6In2S", "space_group": "Fm-3m", "property": "refractive index and optical absorption", "method": {"name": "r²SCAN by independent particles, moved to HSE06's gap, without excitons, local fields, phonons or spin–orbit coupling", "program": "dft", "known_error": "In our tests on 54 crystals with direct gaps over 1.2 eV, it missed the refractive index measured below the gap by 3% on average, while Abbe numbers were about a quarter too high, and absorption near the edge was often only half the measured."}, "notes": ["Coordinates of k are in the reciprocal axes of the conventional cell.", "The remaining notes are on the crystal's structure and ground state.", "In an intermetallic compound, boride, carbide or silicide of a transition metal, the gap in r²SCAN can be too wide as well as too narrow."], "caution": "Some of these results are doubtful; see the notes after them.", "values": {"refractive_index_at_long_wavelengths": 9.09, "electronic_permittivity": 82.6, "refractive_index_at_589_nm": 3.72, "abbe_number": null, "onset_of_direct_absorption_at_1_per_μm_eV": 0.2, "onset_above_band_gap_eV": 0.08, "onset_of_direct_absorption_at_10_per_μm_eV": 0.34, "direct_absorption_at_589_nm_per_μm": 51, "efficiency_of_an_ideal_solar_cell_0.5_μm_thick_by_direct_absorption_percent": 0.4}, "structure": {"cell": {"a": 9.305}, "sites": [["Zr", "24e", 0.2671, 0, 0], ["In", "8c", 0.25, 0.25, 0.25], ["S", "4a", 0, 0, 0]], "relaxed_in": "r²SCAN", "starting_structure": "a calculated one from the Alexandria database"}, "ground_state": {"method": "r²SCAN", "program": "dft", "energy_above_hull_meV_per_atom": 76, "magnetic_order": "none"}, "notes_on_the_results": {"notes": ["The value of refractive_index_at_long_wavelengths lies beyond what a crystal can have, so it's doubtful.", "Every transition is moved up by 0.04 eV, which makes the least direct gap 0.20 eV, as in HSE06. The band gap in HSE06 is 0.13 eV, and without phonons nothing is absorbed between the two.", "The transition across r²SCAN's least direct gap, at a point near k = (1, 0.18, 0.18), is weak: its Kane energy 2|p|²/m is 0.20 eV, as a mean over polarisations. The first transition at that point whose mean Kane energy is 1 eV or more lies 2.94 eV higher.", "Up to 7 eV, the mean ε₂, smoothed by 0.1 eV, has peaks of 77 at 0.5 eV, 25 at 2.4 eV and 11 at 5.3 eV.", "Light of 589 nm lies above the direct gap, so the index there is the real part of a complex one, which we haven't tested and which can change fast with the wavelength. The index rises by 0.3741 from 656 to 486 nm, for an Abbe number of 7.3, which doesn't count, since the crystal absorbs at or near those wavelengths.", "Sunlight (AM1.5G) offers 69.0 mA/cm² above the band gap of 0.13 eV, of which a film 500 nm thick on a mirror, with no reflection at its front, absorbs 69.0 by direct transitions. With only the radiative loss of a perfect absorber with that gap, a film's efficiency would be 0.4%.", "The onsets share the error of HSE06's gap. In our tests on 27 semiconductors to which it gave under 1 eV, HSE06 missed the measured gap by 0.2 eV on average."]}, "run_times": {"this_property": ["HSE06 single point with band energies, 3 runs (9 atoms, 4×4×4 k-mesh): from 11 s (bands at 2 k-points) to 23 s (bands at 15 k-points) on 16 vCPUs (AMD EPYC), summing to 47 s.", "r²SCAN single point with independent-particle optics (9 atoms, 6×6×6 k-mesh, 121 bands, k·p interpolation between the k-points): 40 s on 4 vCPUs (AMD EPYC).", "r²SCAN single point with independent-particle optics (9 atoms, 6×6×6 k-mesh, 1 k-point for the optics, 42 empty bands): 10 s on 4 vCPUs (AMD EPYC).", "Together these used 16 vCPU-minutes."]}}